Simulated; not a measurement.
{"formula": "Y3Rh2AgIn3", "space_group": "P-62m", "property": "surface energy and work function", "of": {"face": "(1 1 -2 1)", "terminations": ["Ag, with In at 0.10 Å beneath it as cut", "2 Rh, with 2 Y at 0.24 Å beneath it as cut"]}, "method": {"name": "r²SCAN on a slab", "program": "dft", "known_error": "In our r²SCAN tests, work functions were 0.2 eV too low on average and up to 0.7 (37 faces of 16 crystals), and five elements' mean surface energies within 21% of measurement; compounds' are untested."}, "notes": ["The surface stress is rough: in our test on one face of a metal, it went from 0.8 to 1.9 N/m with the mesh and the thickness.", "The slab's two sides differ, so its energy and stress are their means, and any pair of numbers is in the order of the terminations.", "The slab is bare and stoichiometric. A learned potential (PET-OMat) chose its cut and starting positions, from which r²SCAN relaxed it, with its middle held. A reconstruction may have been missed, and no other thickness was tried."], "structure": {"cell": {"a": 7.674, "c": 3.837}, "sites": [["Y", "3f", 0.4119, 0, 0], ["Rh", "2d", "1/3", "2/3", 0.5], ["Ag", "1a", 0, 0, 0], ["In", "3g", 0.7323, 0, 0.5]], "relaxed_in": "r²SCAN", "starting_structure": "a calculated one from the Open Quantum Materials Database", "slab": {"atoms": 36, "thickness_A": 10.9, "surface_cell": {"a": 8.58, "b": 8.58, "gamma": 101.5}}}, "values": {"mean_surface_energy_J_per_m2": 1.06, "work_function_eV": [4.0, 3.72], "mean_tensile_surface_stress_averaged_over_directions_N_per_m": 1.0, "outer_atoms_move_out_from_slab_middle_A": [{"Ag": 0.1}, {"Rh": -0.33}]}, "ground_state": {"method": "r²SCAN", "program": "dft", "energy_above_hull_meV_per_atom": 13, "magnetic_order": "none"}, "notes_on_the_results": {"notes": ["The cut breaks 12.5 Y–In (3.12 to 3.38 Å), 8.3 Y–Rh (3.01 Å), 4.2 Ag–In (2.81 Å), 2.8 Rh–In (2.84 Å) and 1.4 Y–Ag (3.16 Å) bonds per nm², for the two new faces together.", "Another cut of this face gives 1.11 J/m², as the mean of its two sides."]}, "run_times": {"this_property": ["The learned potential PET-OMat, first guess at the structure, which DFT may not use (9 atoms): 9 s on 4 vCPUs (AMD EPYC).", "The learned potential PET-OMat, screening and relaxations of candidate slabs, 3 runs (at most 112 atoms): from 39 s (1 face) to 3.4 min (9 faces) on 16 vCPUs (AMD EPYC), summing to 4.9 min.", "r²SCAN relaxation in a fixed cell, 6 runs (cell with vacuum): from 29 s (18 atoms, 50 k-points, 6 steps) to 8.1 min (72 atoms, 15 k-points, 5 steps) on 16 vCPUs, summing to 15 min.", "r²SCAN single point, 8 runs: from 31 s (18 atoms, 600 k-points) to 3.9 min (72 atoms, 28 k-points, cell with vacuum) on 16 vCPUs, summing to 14 min.", "r²SCAN single point, 3 runs (9 atoms): from 4.2 min (1,200 k-points) to 4.4 min (1,176 k-points) on 4 vCPUs (Intel Xeon), summing to 13 min.", "Together these used 9.9 vCPU-hours.", "These runs were for 6 cuts of its faces together."]}}